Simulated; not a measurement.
{"formula": "BaZrO3", "space_group": "R-3c", "property": "point defect", "of": {"defect": "interstitial Zr"}, "method": {"name": "DD-RSH-CAM supercell at one k-point, with the atoms held where r²SCAN left them after a search in PBEsol, and corrected for its size", "program": "VASP 6.6.1, with our DFT code for the band gap and the permittivities, and pydefect 0.10.1 for the correction"}, "notes": ["Charges from +4 to −2 were calculated, in a supercell of 60 atoms whose images lie 10.3 Å apart. There, at one mean-value k-point, away from Γ, VASP relaxed 22 defect structures with PBEsol, and then, with r²SCAN, the best at each charge that the defect held. A relaxation stops, often at its first step in the second functional, once it is predicted to gain under 4 meV more in the first or 8 meV in the second, and that gain is counted. One that runs out of steps may have up to 50 meV left. The size correction (after Kumagai and Oba) uses a static permittivity of 53 to 54 by axis.", "Each charge's spin was chosen at a k-point that splits degenerate levels, and in PBEsol unless another came close there, so a higher one may be the true one. Only its likeliest places were calculated, so a lower one may have been missed. Only the nearest neighbours are listed, so longer bonds may be left out.", "The remaining notes are on the crystal's structure and ground state.", "The gap in r²SCAN is typically 20 to 30% too narrow, by our tests."], "caution": "Some of these results are doubtful; see the notes after them.", "values": {"host_band_gap_eV": 5.83, "stable_charges": [4, 3, 1, 0, -1, -2], "transition_levels": [{"charges": "+4/+3", "above_valence_band_eV": 4.23, "below_conduction_band_eV": 1.6}, {"charges": "+3/+1", "above_valence_band_eV": 4.71, "below_conduction_band_eV": 1.12}, {"charges": "+1/0", "above_valence_band_eV": 4.98, "below_conduction_band_eV": 0.85}, {"charges": "0/-1", "above_valence_band_eV": 5.17, "below_conduction_band_eV": 0.66}, {"charges": "-1/-2", "above_valence_band_eV": 5.6, "below_conduction_band_eV": 0.23}]}, "structure": {"cell": {"a": 5.947, "c": 14.564}, "sites": [["Ba", "6a", 0, 0, 0.25], ["Zr", "6b", 0, 0, 0], ["O", "18e", 0.4921, 0, 0.25]], "relaxed_in": "r²SCAN", "starting_structure": "a calculated one from the Open Quantum Materials Database"}, "ground_state": {"method": "r²SCAN", "program": "our DFT code", "energy_above_hull_meV_per_atom": 0, "magnetic_order": "none"}, "notes_on_the_results": {"notes": ["VASP then ran DD-RSH-CAM on seven of the defect's structures and on the perfect cell, with the atoms held. Those are the states that were stable in r²SCAN or might become so, with any other spin that lay lowest in PBEsol but that neither of the two could hold, and the hybrid hasn't tested any other charge. The valence-band top is the perfect cell's highest level, moved by r²SCAN's step from its k-point to the true top, and the gap of 5.8 eV is DD-RSH-CAM's by our DFT code. DD-RSH-CAM's share of exact exchange falls from 100% at short range to 22% at long range, which is the inverse of the crystal's electronic permittivity, and is half way between at 0.3 Å. Where a band edge is made of d levels whose shell isn't full, DD-RSH-CAM's gap can be far too wide: by 1 to 3 eV in the monoxides from MnO to NiO (Liu et al., 2020, J. Phys.: Condens. Matter 32, 015502). In our tests it is 0.7 eV too wide in TiO₂, whose shell is empty, and in LiCoO₂, whose cobalt has no moment, it is 6.5 eV where HSE06 gives 4.2.", "As the Fermi level rises through the gap, the defect's charge goes from +4 to +3, then +1, then 0, then −1, then −2. (+4/+3) lies 4.23 eV above the valence-band top and 1.60 eV below the conduction-band bottom. (+3/+1) lies 4.71 eV above the valence-band top and 1.12 eV below the conduction-band bottom. It takes more than one electron at once (negative U), and there the charge +2 lies 0.15 eV higher. (+1/0) lies 4.98 eV above the valence-band top and 0.85 eV below the conduction-band bottom. (0/−1) lies 5.17 eV above the valence-band top and 0.66 eV below the conduction-band bottom. (−1/−2) lies 5.60 eV above the valence-band top and 0.23 eV below the conduction-band bottom.", "Counting from the valence-band top, the study from r²SCAN's energies, in HSE06's gap of 4.7 eV, has (+4/+3) at 3.57 eV; (+3/+1) at 3.98 eV; (+1/0) at 4.12 eV; (0/−1) at 4.24 eV; (−1/−2) at 4.61 eV. That puts (+4/+3) 1.14 eV, (+3/+1) 0.72 eV, (+1/0) 0.58 eV, (0/−1) 0.46 eV and (−1/−2) 0.09 eV below HSE06's conduction-band bottom.", "At a charge of +4, it has 5 O at 1.95 to 2.15 Å, and one Ba atom has moved 1.0 Å away from it. At a charge of +3, with one unpaired electron and 65% of the atoms' spin on one Zr, it has 4 O at 2.03 to 2.11 Å, and one Ba atom has moved 1.0 Å away from it. At a charge of +1, with three unpaired electrons and 61% of the atoms' spin on one Zr, it has 4 O at 2.14 to 2.25 Å, and 2 Ba atoms have moved 0.7 Å away from it. At a charge of 0, with two unpaired electrons and 73% of the atoms' spin on one Zr, it has 4 O at 2.28 Å and 2 Ba at 2.69 Å. At a charge of −1, with three unpaired electrons and 62% of the atoms' spin on one Zr, it has 4 O at 2.28 Å and 1 Ba at 2.78 Å.", "Where Zr has a partly filled d or f shell, its levels are less sure, since its structures and spins come from semilocal functionals, and a hybrid too can misplace such a shell. That near the conduction-band bottom, and at so high a charge, (−1/−2) may not lie in the gap at all, given the error of the correction for the cell's size.", "In r²SCAN another spin lay about as low at a charge of +1 and 0. The hybrid may not have been run with that spin, so such a charge may be more stable than it seems here.", "The charge 0 is stable by only 0.09 eV, which is within this method's error, so it may not be stable at all.", "The remaining notes are on the crystal's structure and ground state.", "The crystal's structure is within 0.1 Å of space group Pm-3m."], "on_the_method": {"known_error": "This sort of defect wasn't checked systematically, but donors' levels deeper than 0.1 eV were 0.4 eV from measured ones on average, and anion vacancies' 0.2 eV."}}, "run_times": {"this_property": ["Our DFT code, r²SCAN DFPT permittivity and Born charges with their ground state (10 atoms, 4×4×4 k-mesh, further k-points of its own for the field's response): 17 s on 4 vCPUs (AMD EPYC).", "Our DFT code, RPA@r²SCAN dielectric matrix at one q-point with its ground state (10 atoms, 4 k-points, 1,335 empty bands, 150 eV screening cutoff): 12 s on 16 vCPUs (AMD EPYC).", "Our DFT code, DD-RSH-CAM single point (10 atoms, 50 k-points): 19 s on 16 vCPUs (AMD EPYC).", "Our DFT code, r²SCAN single point, 2 runs (10 atoms): 6 s (4×4×4 k-mesh) and 10 s (7×7×7 k-mesh) on 4 vCPUs (AMD EPYC).", "Our DFT code, HSE06 single point (10 atoms, 50 k-points): 11 s on 16 vCPUs (AMD EPYC).", "Our DFT code, r²SCAN single point with band energies (10 atoms, 5×5×5 k-mesh, bands at 4 k-points): 7 s on 4 vCPUs (AMD EPYC).", "Our DFT code, r²SCAN DFPT Γ-point phonons, permittivity and Born charges with their ground state (10 atoms, 4×4×4 k-mesh, further k-points of its own for the field's response): 14 s on 16 vCPUs (AMD EPYC).", "pydefect, finite-size charge corrections, 32 runs: 1 to 3 s each on 4 vCPUs (AMD EPYC), summing to 71 s.", "Its runs, timed or not, include those on the perfect crystal, and the semilocal search for the defect's structures."]}}